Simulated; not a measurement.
{"title": "Selective deposition: HfCl₄ [hafnium tetrachloride] on a layer of the inhibitor PhPO₃H₂ [phenylphosphonic acid] on bare Ru(0001)", "layer": {"each_molecule_binds_by": "PhPO₃H₂ → PC₆H₆O₃* + ½ H₂", "molecules_in_the_full_cell": 3, "molecules_per_nm2": 1.9, "note": "The layer is taken as given here, whether or not it would form and last at a process's temperature."}, "notation": "A star marks what is bound to the surface, and an inhibitor's group is written as its formula in square brackets.", "series": [{"series": "Selective deposition: HfCl₄ [hafnium tetrachloride] on a layer of PhPO₃H₂ [phenylphosphonic acid] on each surface", "what_changes": "the surface"}, {"series": "Selective deposition: each precursor on a layer of PhPO₃H₂ [phenylphosphonic acid] on bare Ru(0001)", "what_changes": "the precursor"}, {"series": "Selective deposition: HfCl₄ [hafnium tetrachloride] on a layer of each inhibitor on bare Ru(0001)", "what_changes": "the inhibitor"}], "method": {"slab": "The slab was cut from the bulk crystal, with 4 atomic layers. The lowest 2 are held at the bulk's places. Its pattern was then repeated in a wider cell. Learned potentials proposed the layer's packing. For this record DFT relaxed all but the 50 held atoms of the slab's 148 (Ru₁₀₀P₃C₁₈H₁₈O₉), in a periodic cell of 13.49 by 13.49 Å at 120° (1.57 nm²) that is 27.5 Å high. Those atoms and that height are the full layer's.", "dft": "Plane-wave PAW DFT, with a cutoff of 540 eV (around which the plane waves fade out), a 2×2 mesh of k-points shifted from Γ by 0.5 and 0.5 of a step, Gaussian smearing of 0.2 eV and a dipole correction. Each gas is one molecule in a box, at the same cutoff. Structures were converged on r²SCAN+rVV10's own forces, to 0.05 eV/Å, or at worst 0.1, unless a doubt says otherwise, by our optimiser, in which a learned potential only chooses the next point. Each energy is then a single point with a search for lower electronic states, magnetic ones included. The values in optB88-vdW and rev-vdW-DF2 are such single points on r²SCAN+rVV10's structures, and not those methods' own minima or saddles.", "search": "The structures were proposed by the potential PET-MAD (PET-MAD-S 1.6, learned from r²SCAN without spin), with D3(BJ) added. For binding, the whole precursor was dropped on the layer from up to 32 starts, and the lowest were briefly annealed with the layer. A reaction's own start counts as bound too, unless the potential's way in to it has a hump that would hinder it. A lower start behind such a hump is noted, or listed as a reaction if it binds by over 1.8 eV. Each search's energies count from the lowest, in DFT, of a few forms of the layer alone, among them any lower one that it had itself made. These reactions were searched, unless a note says otherwise: the sort that is fastest on the clean face and up to two others, at the roomiest places that the layer leaves, and the likeliest of a few sorts of attack on the inhibitor. For each, the precursor was lowered into the layer from up to 32 starts, held with its bonds half made, and annealed. The lowest structures were climbed to saddles, or scanned along those bonds. Where the top was low, the precursor was also drawn back out by stages, to look for a higher point on its way in. DFT then converged the best path's top and its products, but didn't follow the path between them. A saddle has a negative curvature in DFT along the reacting bonds, and may have soft unstable motions besides. Where none was reached, the top is a structure that springs held, without the springs' energy, which can lie above or below the true saddle. Where the way in has a top too, the values are for the one whose free energy at 500 K is estimated to be higher, and each rate takes whichever is higher by its own method and temperature. A second learned potential also annealed some of the best structures, and its structure is used where DFT found that clearly lower. A lower pose or path, or another reaction altogether, may exist.", "warnings": "The optimiser's points go through the program's interface for dynamics, which can warn of a trajectory's energy whenever the search jumps to an unrelated structure. A real change of electronic state at a given structure shows against its single point, and is then listed as a doubt.", "states": "All of these are r²SCAN+rVV10's, unless a key names another method. An atom's number is its place in the cell, and a bonded neighbour is any atom within about 1.3 times the sum of the covalent radii, which at a saddle can be a mere contact. Energies count from the surface before the step, with any arriving gas far away. The dipole is the whole cell's, and is positive where its positive end is on top. The room above a site is the mean distance to the inhibitors' nearest heavy atom from points 1.5, 3 and 4.5 Å above it, each counted up to 6 Å. Positions are those of the precursor and the atoms that hold it, with the vacuum along +z.", "rates": "Rates are by transition-state theory, from each named method's energies on r²SCAN+rVV10's structures, with a value for each temperature. The spread is the range of the methods' logarithms. rev-vdW-DF2 and optB88-vdW are close kin, so their agreement shows little. Gases are ideal, with their translation, rigid rotation, symmetry number and spin. Vibrations from the clean face are r²SCAN+rVV10's harmonic ones for the same sort of state without the inhibitor, so they leave out any entropy that crowding takes. Estimated vibrations come from a rule of ours, which turns a gas's rigid motions into soft vibrations and is fitted to calculated ones, so their prefactors are only typical ones. On 919 calculated states, most of them outside that fit, it misses the free energy's thermal part by 12% on average (about 13-fold in a rate at 280 °C), and by far more with bulky ligands, so it's shifted to match a like calculated state where there is one. Every site is taken to cover 0.2 nm², to match the calculated one, to ignore its neighbours and to trap each molecule that strikes it while it's empty. Desorption follows from that by detailed balance. “At once” marks a constant over kT/h, about 10¹³ s⁻¹, where this theory fails and no spread is given. A reaction's rate is how fast an unreacted site is converted for good, if that were its only reaction. A product can fall back until its by-product leaves, or until a further step uses it up, which is assumed to take a second. Only the time that a site spends unreacted is counted, so a rate can exceed that step's. A reaction with no barrier, whose product lies below the bound molecule, is taken straight from the gas, with no wait as that molecule, so its rate is an upper limit. The rate includes the wait for a molecule, so it can't exceed the collisions, and methods that all reach that limit may still differ on the barrier. Tunnelling, other conformers and a weakly bound molecule's free gliding are left out, so the spread isn't the whole error. These are single steps on an ideal face, and not rates of growth."}, "known_errors": ["This method's transition states missed our check against measurements: r²SCAN+rVV10 put 18 of 19, mostly of small molecules on silicon and metals, lower against the gas than experiments do, and was off by 0.38 eV on average (76% of their mean size, or 3.7 decades in a rate at 250 °C), and rev-vdW-DF2 by 0.30 eV (59%). A second check judged r²SCAN+rVV10's mean errors by pass marks that we fixed beforehand. Its measurements are mostly of small molecules, and its desorptions mostly of weakly bound ones, near 200 K. The 55 free-energy barriers to desorption from metals were 22% off, mostly too high, which passes, but is no better than guessing one value for all (rev-vdW-DF2 was 30% off, mostly too low, and misses). Without Au and Ag r²SCAN+rVV10's error is 32%, which would miss. The 31 on bare oxides and graphite were 18% off, which passes (rev-vdW-DF2 was 29% off, and misses). The 20 prefactors of desorption were 1.5 decades off, mostly too high, which only just passes, but is no better than guessing one value for all. The 16 free-energy barriers to a first reaction on metals were 26% off, mostly too low, which misses (rev-vdW-DF2 was 26% off, mostly too low, and misses). The 14 free-energy barriers to a layer's decomposition on metals were 51% off, mostly too high, which misses, and is no better than guessing one value for all (rev-vdW-DF2 was 50% off, and misses). The worst was four times too high, in a perfect layer that left its fragments no free site, and 3 more layers gave no value. The 10 chances that a precursor reacts at a collision were 4.2 decades off, too high in 8, which misses, and is no better than guessing one value for all (rev-vdW-DF2 was 4.0 decades off, too high in 8, and misses). About half of those references are our estimates from the dose that saturates a face, whereas the calculation is for its best site. The 12 chances that H₂ or CH₄ reacts at a collision with a metal were 1.6 decades off, too high in 12, which passes (rev-vdW-DF2 was 1.0 decades off, too high in 10, and passes). The 43 full layers' densities were 27% off, which misses. On metals the outcome was right for 42 of 43 molecules that react on heating, and 18 of 27 that leave whole, which misses. Another 5 of its slowest cases hadn't ended. No rate was checked for a precursor of Mo, Ru or Hf, on a native oxide, or for any precursor on a layer.", "The layer is one packing in a small periodic cell, on an ideal slab, and a missing molecule repeats in every cell. A real layer has a range of gaps, and boundaries and dirt, and can spread aside to make room. A co-reactant can also change it, as by hydrolysing a silane's remaining ligands. So these numbers don't say whether a real film grows. No barrier in a layer has been checked against a measurement.", "Forty cases on layers were searched again, from another seed and with twice the effort. In r²SCAN+rVV10, 76 bound states moved by 0.06 eV on average (5% of the binding), and three were lower by 0.2 to 0.9 eV. 126 reactions' tops moved by 0.15 eV (13% of their mean distance from the gas's level): 12 were lower by 0.2 to 1.3 eV, and 14 higher by 0.2 to 1.0. So the fastest rate at 250 °C moved over a hundredfold on 17 of 75 faces. Both searches share their potentials and their rules for sites, and can miss the same path.", "Outside the rates, energies are electronic ones, extrapolated to no smearing, with no zero-point, thermal or entropy terms and no spin–orbit coupling. They hold for this slab and coverage, and the slab's size wasn't varied for this case.", "These are calculated steps on ideal slabs, and no forecast of whether or where a film grows, even where the methods agree. A rule that we built on such steps called 22 of 50 published cases of selective deposition rightly (44%), where always saying “no selectivity” gets 25."], "on_the_full_layer": {"the_layer_alone": {"room_above_the_roomiest_site_Å": 3.2, "work_function_eV": 3.63, "dipole_e_Å": 1.27}, "binding": {"doubts": ["Some of these results are doubtful; see the notes after them."], "value": {"quantity": "adsorption energy of the whole precursor, which is negative where it binds", "eV": {"r²SCAN+rVV10": -1.92, "optB88-vdW": -1.82, "rev-vdW-DF2": -1.51}, "agreement": "The slab's 3 methods with dispersion agree on the sign, and span 0.41 eV, or 21% of r²SCAN+rVV10's value."}, "held_by": "bonding of its Hf to an inhibitor's O, bonding of its Cl to the face's Ru and hydrogen bonding of its Cl to an inhibitor's H", "shortest_distances_Å": {"its Cl to the face's Ru": 2.48, "its Hf to an inhibitor's O": 2.1}, "height_of_its_Hf_above_the_undisturbed_layer's_highest_heavy_atom_Å": -0.4, "bader_charge_of_the_bound_molecule_e": -0.04, "notes_on_the_results": {"doubts": ["The search moved inhibitors by up to 2.6 Å across the face, and the energies include that. No barrier to those moves was calculated, so the layer may block more than this shows."]}}, "reactions": [{"sort": "scission of its Hf–Cl bond", "equation": "HfCl₄ → HfCl₃* + Cl*"}, {"sort": "an attack at the inhibitor's own O–H", "equation": "[C₆H₅O₃P]H* + HfCl₄ → [C₆H₅O₃P]HfCl₃* + HCl", "outcome": "DFT converged a saddle, which in the learned potential leads from the whole precursor to the products. On the way in between the inhibitors, the potential found no hump that lay above both its own top of the reaction and a level 1.1 eV under the gas.", "values": [{"quantity": "energy of the saddle, from the layer and the gas apart", "eV": {"r²SCAN+rVV10": -0.78, "optB88-vdW": -0.81, "rev-vdW-DF2": -0.61}, "agreement": "The slab's 3 methods with dispersion agree on the sign, and span 0.20 eV, or 26% of r²SCAN+rVV10's value."}, {"quantity": "barrier, from the bound precursor to the saddle", "eV": {"r²SCAN+rVV10": 1.15, "optB88-vdW": 1.01, "rev-vdW-DF2": 0.91}, "agreement": "The slab's 3 methods with dispersion span 0.24 eV, or 21% of r²SCAN+rVV10's value."}, {"quantity": "reaction energy with all the products on the surface, from the layer and the gas apart", "eV": {"r²SCAN+rVV10": -1.13, "optB88-vdW": -1.2, "rev-vdW-DF2": -0.99}, "agreement": "The slab's 3 methods with dispersion agree on the sign, and span 0.21 eV, or 19% of r²SCAN+rVV10's value."}, {"quantity": "reaction energy with its last product in the gas, from the layer and the gas apart", "eV": {"r²SCAN+rVV10": -0.51, "optB88-vdW": -0.56, "rev-vdW-DF2": -0.4}, "agreement": "The slab's 3 methods with dispersion agree on the sign, and span 0.16 eV, or 31% of r²SCAN+rVV10's value."}], "states": [{"state": "the reaction's top", "energy_eV": -0.78, "lengths_Å": {"H143–Cl150": 1.42, "Hf149–O136": 2.16, "O136–H143": 1.43, "Hf149–Cl150": 3.03}, "height_of_its_Hf_above_the_undisturbed_layer's_highest_heavy_atom_Å": 0.7, "bonded_neighbours_Å": {"O136": "P134 1.59, Hf149 2.16", "H143": "Cl150 1.42", "Hf149": "O136 2.16, O133 2.19, Cl153 2.33, Cl151 2.34, Cl152 2.34, Cl150 3.03, P134 2.84", "Cl150": "H143 1.42, Hf149 3.03"}, "bader_charges_e": {"O136": -1.45, "H143": 0.48, "Hf149": 2.51, "Cl150": -0.53}, "work_function_eV": 4.83, "dipole_e_Å": 0.24}, {"state": "the products on the surface", "energy_eV": -1.13, "lengths_Å": {"H143–Cl150": 1.33, "Hf149–O136": 2.06, "O136–H143": 1.68, "Hf149–Cl150": 4.3}, "height_of_its_Hf_above_the_undisturbed_layer's_highest_heavy_atom_Å": 0.6, "bonded_neighbours_Å": {"O136": "P134 1.59, Hf149 2.06", "H143": "Cl150 1.33", "Hf149": "O136 2.06, O133 2.21, Cl153 2.33, Cl151 2.34, Cl152 2.35, P134 2.80", "Cl150": "H143 1.33"}, "bader_charges_e": {"O136": -1.46, "H143": 0.42, "Hf149": 2.51, "Cl150": -0.42}, "work_function_eV": 4.74, "dipole_e_Å": 0.31}, {"state": "the surface without what leaves", "energy_eV": -0.51, "lengths_Å": {"Hf149–O136": 2.01}, "height_of_its_Hf_above_the_undisturbed_layer's_highest_heavy_atom_Å": 0.6, "bonded_neighbours_Å": {"O136": "P134 1.58, Hf149 2.01", "Hf149": "O136 2.01, O133 2.26, Cl153 2.33, Cl151 2.34, Cl152 2.36, P134 2.78"}, "bader_charges_e": {"O136": -1.45, "Hf149": 2.51}, "work_function_eV": 4.61, "dipole_e_Å": 0.42}], "positions_Å": {"the reaction's top": "O133 1.19 5.27 15.07; P134 -0.22 4.62 15.06; O136 -0.46 4.56 16.64; H143 -0.99 5.81 17.07; Hf149 1.50 5.24 17.24; Cl150 -0.84 7.14 17.53; Cl151 3.07 3.51 17.07; Cl152 2.73 7.23 17.33; Cl153 0.93 4.84 19.47"}}], "rates": {"celsius": [150, 250, 350], "gas_pressure_Pa": 10, "log10_collisions_with_a_site_per_second": [4.2, 4.1, 4.1], "the_whole_molecule": {"vibrations": "estimated", "entropy_of_adsorption_J_per_mol_K_at_250_C_and_1_bar": -186, "desorption": {"log10_prefactor_per_second_at_250_C": 17.6, "arrhenius_activation_energy_eV_at_250_C": {"r²SCAN+rVV10": 1.86, "rev-vdW-DF2": 1.45, "optB88-vdW": 1.76}, "log10_rate_constant_per_second": {"r²SCAN+rVV10": [-4.6, -0.3, 2.5], "rev-vdW-DF2": [0.3, 3.6, 5.9], "optB88-vdW": [-3.4, 0.6, 3.3], "spread": [4.9, 3.9, 3.4]}}, "log10_share_of_sites_taken_if_it_did_not_react": {"r²SCAN+rVV10": [0.0, 0.0, 0.0], "rev-vdW-DF2": [0.0, -0.1, -1.8], "optB88-vdW": [0.0, 0.0, -0.1], "spread": [0.0, 0.1, 1.8]}}, "reactions": [{"equation": "HfCl₄ → HfCl₃* + Cl*"}, {"equation": "[C₆H₅O₃P]H* + HfCl₄ → [C₆H₅O₃P]HfCl₃* + HCl, where the inhibitor's group is in square brackets", "vibrations": "estimated", "over_its_transition_state_from_the_bound_molecule": {"log10_prefactor_per_second_at_250_C": 13.1, "arrhenius_activation_energy_eV_at_250_C": {"r²SCAN+rVV10": 1.14, "rev-vdW-DF2": 0.9, "optB88-vdW": 1.0}, "log10_rate_constant_per_second": {"r²SCAN+rVV10": [-0.4, 2.2, 3.9], "rev-vdW-DF2": [2.4, 4.5, 5.9], "optB88-vdW": [1.2, 3.4, 5.0], "spread": [2.8, 2.3, 2.0]}}, "log10_reverse_rate_constant_per_second": {"r²SCAN+rVV10": [8.5, 9.3, 10.0], "rev-vdW-DF2": [8.1, 9.1, 9.7], "optB88-vdW": [8.1, 9.1, 9.7], "spread": [0.4, 0.2, 0.3]}, "desorption_of_its_by_product": {"log10_prefactor_per_second_at_250_C": 15.6, "arrhenius_activation_energy_eV_at_250_C": {"r²SCAN+rVV10": 0.54, "rev-vdW-DF2": 0.51, "optB88-vdW": 0.56}, "log10_rate_constant_per_second": {"r²SCAN+rVV10": [9.1, 10.4, 11.2], "rev-vdW-DF2": [9.5, 10.7, 11.4], "optB88-vdW": [8.9, 10.2, 11.1], "spread": [0.6, 0.5, 0.3]}}, "log10_chance_that_a_colliding_molecule_reacts_before_it_leaves": {"r²SCAN+rVV10": [0.0, 0.0, 0.0], "rev-vdW-DF2": [0.0, -0.1, -0.3], "optB88-vdW": [0.0, 0.0, 0.0], "spread": [0.0, 0.1, 0.3]}, "log10_rate_per_site_per_second_if_it_were_the_only_reaction": {"r²SCAN+rVV10": [-0.5, 2.1, 3.7], "rev-vdW-DF2": [2.4, 3.9, 3.8], "optB88-vdW": [1.1, 3.3, 4.0], "spread": [2.9, 1.8, 0.3]}}]}}, "on_the_layer_with_one_molecule_missing": {"the_layer_alone": {"room_above_the_roomiest_site_Å": 4.9, "work_function_eV": 3.94, "dipole_e_Å": 1.03}, "binding": {"value": {"quantity": "adsorption energy of the whole precursor, which is negative where it binds", "eV": {"r²SCAN+rVV10": -3.1, "optB88-vdW": -2.63, "rev-vdW-DF2": -2.58}, "agreement": "The slab's 3 methods with dispersion agree on the sign, and span 0.52 eV, or 17% of r²SCAN+rVV10's value."}, "held_by": "bonding of its Hf to the face's Ru and bonding of its Cl to the face's Ru", "shortest_distances_Å": {"its Cl to the face's Ru": 2.53, "its Hf to the face's Ru": 2.47}, "height_of_its_Hf_above_the_undisturbed_layer's_highest_heavy_atom_Å": -1.8, "bader_charge_of_the_bound_molecule_e": -0.5}, "reactions": [{"sort": "scission of its Hf–Cl bond", "equation": "HfCl₄ → HfCl₃* + Cl*", "outcome": "DFT converged a saddle, which in the learned potential leads from the whole precursor to the products. On the way in between the inhibitors, the potential found no hump that lay above both its own top of the reaction and a level 1.1 eV under the gas. That top lies below the bound precursor, so no barrier from there was found.", "values": [{"quantity": "energy of the saddle, from the layer and the gas apart", "eV": {"r²SCAN+rVV10": -3.17, "optB88-vdW": -2.71, "rev-vdW-DF2": -2.67}, "agreement": "The slab's 3 methods with dispersion agree on the sign, and span 0.50 eV, or 16% of r²SCAN+rVV10's value."}, {"quantity": "that top less the same reaction's on the clean face, each from its own reactants apart, in its own cell and at its own best site, which needn't be the same one", "eV": {"r²SCAN+rVV10": -0.35, "optB88-vdW": -0.47, "rev-vdW-DF2": -0.34}, "agreement": "The slab's 3 methods with dispersion agree on the sign, and span 0.13 eV, or 37% of r²SCAN+rVV10's value."}, {"quantity": "reaction energy with all the products on the surface, from the layer and the gas apart", "eV": {"r²SCAN+rVV10": -4.4, "optB88-vdW": -3.83, "rev-vdW-DF2": -3.8}, "agreement": "The slab's 3 methods with dispersion agree on the sign, and span 0.60 eV, or 14% of r²SCAN+rVV10's value."}], "states": [{"state": "the reaction's top", "energy_eV": -3.17, "lengths_Å": {"Hf133–Cl137": 2.93, "Hf133–Ru86": 2.55, "Cl137–Ru92": 3.93}, "height_of_its_Hf_above_the_undisturbed_layer's_highest_heavy_atom_Å": -1.9, "bonded_neighbours_Å": {"Ru86": "9 Ru at 2.52 to 2.74, Hf133 2.55", "Ru92": "9 Ru at 2.54 to 2.75", "Hf133": "O103 2.15, O119 2.38, Cl136 2.49, Cl135 2.50, Cl134 2.75, Cl137 2.93, Ru86 2.55, Ru95 3.13, Ru91 3.23", "Cl137": "Ru87 2.42, Hf133 2.93"}, "bader_charges_e": {"Ru86": -0.32, "Ru92": -0.02, "Hf133": 2.29, "Cl137": -0.59}, "work_function_eV": 4.59, "dipole_e_Å": 0.46}, {"state": "the products on the surface", "energy_eV": -4.4, "lengths_Å": {"Hf133–Cl137": 4.87, "Hf133–Ru86": 2.57, "Cl137–Ru92": 3.73}, "height_of_its_Hf_above_the_undisturbed_layer's_highest_heavy_atom_Å": -1.9, "bonded_neighbours_Å": {"Ru86": "9 Ru at 2.53 to 2.75, Hf133 2.57", "Ru92": "9 Ru at 2.53 to 2.75", "Hf133": "O103 2.10, O119 2.13, Cl135 2.50, Cl136 2.52, Cl134 2.59, Ru86 2.57, Ru95 3.03, Ru90 3.21, Ru91 3.44", "Cl137": "Ru83 2.47, Ru88 2.47, Ru87 2.53"}, "bader_charges_e": {"Ru86": -0.32, "Ru92": -0.02, "Hf133": 2.31, "Cl137": -0.5}, "work_function_eV": 4.54, "dipole_e_Å": 0.49}]}, {"sort": "the reaction of a pose as DFT relaxed it", "equation": "HfCl₄ → its products* (Hf–Cl parted)", "outcome": "A pose that the learned potential had reached from the gas, with springs keeping the precursor whole, reacted as DFT relaxed it. No barrier before that pose was searched for.", "values": [{"quantity": "reaction energy with all the products on the surface, from the layer and the gas apart", "eV": {"r²SCAN+rVV10": -4.4, "optB88-vdW": -3.82, "rev-vdW-DF2": -3.8}, "agreement": "The slab's 3 methods with dispersion agree on the sign, and span 0.60 eV, or 14% of r²SCAN+rVV10's value."}], "states": [{"state": "the products on the surface", "energy_eV": -4.4, "height_of_its_Hf_above_the_undisturbed_layer's_highest_heavy_atom_Å": -1.9, "bonded_neighbours_Å": {"Hf133": "O103 2.10, O119 2.13, Cl135 2.50, Cl136 2.52, Cl137 2.59, Ru86 2.57, Ru95 3.03, Ru90 3.21, Ru91 3.44"}, "bader_charges_e": {"Hf133": 2.31}, "work_function_eV": 4.55, "dipole_e_Å": 0.48}], "positions_Å": {"the products on the surface": "Ru82 8.15 3.15 12.34; Ru83 5.37 3.14 12.30; Ru87 6.73 5.44 12.28; Ru88 4.06 5.46 12.31; Ru91 8.07 7.75 12.37; Hf133 10.00 6.04 14.64; Cl134 5.36 4.66 14.25; Cl135 7.94 7.43 14.87; Cl136 10.42 6.07 17.13; Cl137 8.80 3.75 14.88"}}], "not_searched": ["No further reaction was searched, since in the learned potential the precursor reacts freely with the face itself."], "rates": {"celsius": [150, 250, 350], "gas_pressure_Pa": 10, "log10_collisions_with_a_site_per_second": [4.2, 4.1, 4.1], "the_whole_molecule": {"vibrations": "estimated", "entropy_of_adsorption_J_per_mol_K_at_250_C_and_1_bar": -186, "desorption": {"log10_prefactor_per_second_at_250_C": 17.6, "arrhenius_activation_energy_eV_at_250_C": {"r²SCAN+rVV10": 3.04, "rev-vdW-DF2": 2.52, "optB88-vdW": 2.57}, "log10_rate_constant_per_second": {"r²SCAN+rVV10": [-18.6, -11.7, -7.0], "rev-vdW-DF2": [-12.4, -6.7, -2.8], "optB88-vdW": [-13.0, -7.2, -3.2], "spread": [6.2, 5.0, 4.2]}}, "log10_share_of_sites_taken_if_it_did_not_react": {"r²SCAN+rVV10": [0.0, 0.0, 0.0], "rev-vdW-DF2": [0.0, 0.0, 0.0], "optB88-vdW": [0.0, 0.0, 0.0], "spread": [0.0, 0.0, 0.0]}}, "reactions": [{"equation": "HfCl₄ → HfCl₃* + Cl*", "vibrations": "from the clean face and estimated", "over_its_transition_state_from_the_bound_molecule": {"log10_rate_constant_per_second": {"r²SCAN+rVV10": ["at once", "at once", "at once"], "rev-vdW-DF2": ["at once", "at once", "at once"], "optB88-vdW": ["at once", "at once", "at once"]}}, "log10_rate_per_site_per_second_if_it_were_the_only_reaction": {"r²SCAN+rVV10": [4.2, 4.1, 4.1], "rev-vdW-DF2": [4.2, 4.1, 4.1], "optB88-vdW": [4.2, 4.1, 4.1], "spread": [0.0, 0.0, 0.0]}}, {"equation": "HfCl₄ → its products* (Hf–Cl parted)", "note": "No barrier was found on the path to its product, so its rate is an upper limit.", "vibrations": "estimated", "log10_chance_that_a_colliding_molecule_reacts_before_it_leaves": {"r²SCAN+rVV10": [0.0, 0.0, 0.0], "rev-vdW-DF2": [0.0, 0.0, 0.0], "optB88-vdW": [0.0, 0.0, 0.0], "spread": [0.0, 0.0, 0.0]}, "log10_rate_per_site_per_second_if_it_were_the_only_reaction": {"r²SCAN+rVV10": [4.2, 4.1, 4.1], "rev-vdW-DF2": [4.2, 4.1, 4.1], "optB88-vdW": [4.2, 4.1, 4.1], "spread": [0.0, 0.0, 0.0]}}]}}, "run_times": ["annealing of the layer with the learned potential PET-MAD and D3(BJ), 2 runs (132 to 148 atoms): 329 to 430 s each on 16 vCPUs (AMD EPYC, Intel Xeon).", "search for the precursor's poses on the layer with the learned potential PET-MAD and D3(BJ), 2 runs (137 to 153 atoms): 552 to 1,109 s each on 16 vCPUs (AMD EPYC 9755, Intel Xeon 6975P-C).", "search for the precursor's reaction in the layer with the learned potential PET-MAD and D3(BJ), 3 runs (137 to 153 atoms): 3,220 to 4,175 s each on 16 vCPUs (AMD EPYC 9755).", "r²SCAN+rVV10 relaxation of a molecule in the DFT code, with the learned potential PET-MAD choosing the steps, 2 runs (2 to 5 atoms): 15 to 19 s each on 8 vCPUs (AMD EPYC).", "r²SCAN+rVV10 single point of a molecule in the DFT code, with a search for lower electronic states, 2 runs (2 to 5 atoms): 16 to 35 s each on 8 vCPUs (AMD EPYC).", "r²SCAN+rVV10 relaxation, with the learned potential PET-MAD choosing the steps, 14 runs (132 to 153 atoms): 158 to 1,496 s each on 16 vCPUs (AMD EPYC, Intel Xeon).", "anneals by molecular dynamics, and relaxations with a learned potential, and not DFT, 6 runs (137 to 153 atoms): 80 to 162 s each on one shared H100.", "r²SCAN+rVV10 single point, with a search for lower electronic states, 12 runs (132 to 153 atoms): 1,313 to 3,413 s each on 16 vCPUs (AMD EPYC, Intel Xeon).", "r²SCAN+rVV10 search for a saddle in the DFT code, with the learned potential PET-MAD choosing the steps, 5 runs (137 to 153 atoms): 361 to 2,392 s each on 16 vCPUs (AMD EPYC, Intel Xeon).", "rev-vdW-DF2 single point, with a search for lower electronic states, 12 runs (132 to 153 atoms): 699 to 2,075 s each on 16 vCPUs (AMD EPYC, Intel Xeon).", "optB88-vdW single point, with a search for lower electronic states, 12 runs (132 to 153 atoms): 647 to 2,051 s each on 16 vCPUs (AMD EPYC, Intel Xeon).", "rev-vdW-DF2 single point of a molecule in the DFT code, with a search for lower electronic states, 2 runs (2 to 5 atoms): 15 to 25 s each on 8 vCPUs (AMD EPYC).", "optB88-vdW single point of a molecule in the DFT code, with a search for lower electronic states, 2 runs (2 to 5 atoms): 11 to 25 s each on 8 vCPUs (AMD EPYC)."]}